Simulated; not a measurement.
{"material": "amorphous Mg₀.₇Hf₀.₃O₁.₃ on SiGe", "family": "amorphous insulators on silicon, germanium and other cubic channels", "design": {"channel": "SiGe", "host": "Mg", "guest": "Hf", "share": 0.3, "nitrogen": 0}, "what": "one cell of amorphous Mg₀.₇Hf₀.₃O₁.₃", "formula": "Hf15Mg35O65", "method": "Quenched from the melt with the learned potential PET-MAD, which also gave the vibrations, and relaxed with its cell in r²SCAN (our DFT code). The gap with vibrations is from one snapshot, so its difference from the gap at rest is noisy. A gap is at Γ. It passes over one filled level for every 20 anions, and up to as many empty ones that are spread over fewer than ten atoms. The optical permittivity is from r²SCAN in VASP.", "check_against_measurements": {"summary": "This method failed its check, against internal photoemission from one group on 12 channels and photoemission from seven groups on silicon. Between channels, a change in the insulator's conduction edge over the channel's valence edge was 0.68 eV off (root mean square), where 0.5 was allowed and predicting no change gives 0.70. A change of insulator was 0.69 eV off for electrons, against 0.64, and 0.87 for holes, against 0.92. Without silica, both were about twice as far off as predicting no change. Against internal photoemission, the conduction edges of insulators other than silica lay 0.5 eV too low on silicon, on average, and 0.5 eV too high on germanium. Barriers for holes were 0.7 eV too high on average, and Al₂O₃'s and HfO₂'s on silicon 0.9 to 2.3 eV too high. Nine of the alloy channels weren't compared, SiGe among them. The channel's gap, which the barrier for electrons subtracts, is unchecked, as are the density, the permittivity and the bonds.", "properties": {}}, "caveats": ["By our own rule, a cell is partly crystallised if its cations' strongest Bragg peak is over half a perfect crystal's. Glassy ones have 0.15 to 0.4 of it, and some lie between.", "The hybrid's gaps of these glasses can miss those of real films by about 2 eV either way. Silica's is 9.9 eV against a measured 8.9 (Afanas'ev and Stesmans, 2000)."], "quench_ps": 14.4, "partly_crystallised": false, "density_g_cm3": 5.361, "optical_permittivity_zz": 3.274, "gap_ev": {"r2scan": 3.887, "hse06": 4.86, "dielectric_dependent_pbe0": 6.107, "dielectric_dependent_pbe0_with_vibrations": 5.924}, "cations": {"Hf": {"anions_around": 6.067, "median_bond_angstrom": 2.093}, "Mg": {"anions_around": 4.571, "median_bond_angstrom": 2.036}}, "largest_force_left_ev_angstrom": 0.035, "structure_from_learned_potential": {"lattice_angstrom": [[11.241, 0.0, 0.0], [0.0, 11.241, 0.0], [0.0, 0.0, 11.241]], "sites_fractional": [["O", 0.9182, 0.8557, 0.0762], ["Hf", 0.5653, 0.1298, 0.6322], ["O", 0.3095, 0.4211, 0.0378], ["O", 0.0285, 0.367, 0.0727], ["Mg", 0.933, 0.6748, 0.6039], ["O", 0.675, 0.697, 0.18], ["Mg", 0.1029, 0.2168, 0.1406], ["Mg", 0.9016, 0.9566, 0.6469], ["Mg", 0.7143, 0.5926, 0.0513], ["Mg", 0.147, 0.4787, 0.0149], ["O", 0.833, 0.6828, 0.9365], ["Mg", 0.5191, 0.0606, 0.9763], ["O", 0.7865, 0.4335, 0.0556], ["Mg", 0.129, 0.4721, 0.7015], ["O", 0.9518, 0.8307, 0.3321], ["Mg", 0.3537, 0.29, 0.9184], ["Hf", 0.2193, 0.6965, 0.8946], ["Mg", 0.9083, 0.3863, 0.9448], ["O", 0.2002, 0.1821, 0.521], ["Mg", 0.3413, 0.8361, 0.3685], ["O", 0.7336, 0.1951, 0.7008], ["O", 0.013, 0.8235, 0.6463], ["Mg", 0.2878, 0.6977, 0.1671], ["O", 0.1377, 0.3989, 0.5314], ["O", 0.9133, 0.6236, 0.2024], ["Mg", 0.6571, 0.8518, 0.6596], ["O", 0.3391, 0.7039, 0.4932], ["O", 0.1376, 0.8599, 0.9246], ["Mg", 0.7326, 0.6099, 0.8053], ["O", 0.1173, 0.5555, 0.8544], ["O", 0.9658, 0.2946, 0.8122], ["Mg", 0.5873, 0.8605, 0.1679], ["O", 0.0883, 0.6322, 0.4918], ["O", 0.2967, 0.5138, 0.619], ["O", 0.5429, 0.5059, 0.1262], ["O", 0.5971, 0.6241, 0.9185], ["O", 0.7243, 0.9053, 0.2955], ["Hf", 0.7997, 0.7286, 0.3076], ["Mg", 0.0548, 0.6639, 0.3099], ["O", 0.3505, 0.5617, 0.2731], ["Mg", 0.3295, 0.3968, 0.2154], ["Mg", 0.3652, 0.0969, 0.2026], ["Mg", 0.9834, 0.0104, 0.0565], ["O", 0.7815, 0.9264, 0.773], ["Hf", 0.5989, 0.042, 0.3637], ["Hf", 0.8825, 0.0001, 0.3266], ["Mg", 0.1957, 0.293, 0.3915], ["O", 0.5501, 0.5634, 0.6467], ["O", 0.9128, 0.0351, 0.4899], ["O", 0.9271, 0.2811, 0.5335], ["O", 0.1428, 0.6475, 0.0627], ["Hf", 0.529, 0.6139, 0.2734], ["O", 0.5752, 0.491, 0.3946], ["O", 0.7394, 0.4295, 0.8117], ["Mg", 0.404, 0.9583, 0.7571], ["Hf", 0.2556, 0.9943, 0.985], ["O", 0.7616, 0.134, 0.2891], ["O", 0.1944, 0.7567, 0.2919], ["O", 0.6393, 0.983, 0.5341], ["O", 0.4135, 0.0473, 0.6134], ["Hf", 0.4476, 0.5337, 0.975], ["Hf", 0.2516, 0.5421, 0.4424], ["O", 0.6316, 0.8758, 0.9984], ["Hf", 0.3969, 0.6649, 0.6632], ["Mg", 0.16, 0.7858, 0.5461], ["O", 0.2374, 0.0453, 0.8034], ["O", 0.4204, 0.0218, 0.3603], ["O", 0.111, 0.4793, 0.3235], ["O", 0.558, 0.059, 0.7971], ["Mg", 0.0356, 0.143, 0.5472], ["O", 0.0237, 0.0679, 0.7081], ["Mg", 0.5098, 0.3505, 0.4656], ["O", 0.2476, 0.239, 0.2341], ["Mg", 0.9759, 0.6979, 0.0527], ["Hf", 0.9801, 0.4548, 0.4621], ["O", 0.3448, 0.378, 0.4158], ["Mg", 0.7268, 0.1018, 0.848], ["Mg", 0.9105, 0.4455, 0.1836], ["O", 0.6434, 0.7055, 0.406], ["O", 0.2025, 0.9245, 0.45], ["Mg", 0.1249, 0.9117, 0.7522], ["O", 0.4995, 0.3838, 0.8859], ["Hf", 0.6822, 0.5749, 0.523], ["Hf", 0.109, 0.1778, 0.8172], ["O", 0.4777, 0.2945, 0.6315], ["Hf", 0.8402, 0.3387, 0.683], ["O", 0.3679, 0.6974, 0.0141], ["Mg", 0.1315, 0.9187, 0.2863], ["O", 0.721, 0.4008, 0.5566], ["O", 0.4522, 0.7771, 0.2453], ["O", 0.5036, 0.8036, 0.7295], ["O", 0.1012, 0.1213, 0.9883], ["Mg", 0.6546, 0.3569, 0.9677], ["O", 0.5578, 0.0419, 0.1729], ["O", 0.7551, 0.6948, 0.6517], ["Mg", 0.2972, 0.3183, 0.61], ["O", 0.4041, 0.9204, 0.9312], ["O", 0.8552, 0.61, 0.4438], ["O", 0.602, 0.2023, 0.4443], ["O", 0.3641, 0.1437, 0.0158], ["Mg", 0.7155, 0.1163, 0.1179], ["O", 0.2274, 0.3067, 0.7818], ["O", 0.8279, 0.0458, 0.9878], ["Hf", 0.7959, 0.865, 0.9443], ["O", 0.879, 0.3799, 0.334], ["O", 0.3605, 0.5969, 0.8244], ["Mg", 0.569, 0.4079, 0.7271], ["O", 0.946, 0.4973, 0.6467], ["O", 0.2443, 0.972, 0.1597], ["O", 0.2485, 0.7793, 0.7197], ["Mg", 0.5072, 0.7813, 0.9112], ["O", 0.6454, 0.1905, 0.9833], ["Mg", 0.7743, 0.2706, 0.4164], ["Mg", 0.3033, 0.053, 0.49], ["O", 0.0146, 0.065, 0.2237]]}, "structure_after_r2scan": {"lattice_angstrom": [[11.161, -0.007, 0.031], [-0.007, 11.261, 0.16], [0.031, 0.16, 11.259]], "sites_fractional": [["O", 0.9112, 0.8528, 0.0847], ["Hf", 0.5657, 0.1318, 0.6307], ["O", 0.3168, 0.4188, 0.0486], ["O", 0.0342, 0.3618, 0.0801], ["Mg", 0.9319, 0.6754, 0.5978], ["O", 0.6788, 0.7029, 0.1726], ["Mg", 0.1067, 0.2102, 0.1426], ["Mg", 0.8974, 0.9545, 0.6475], ["Mg", 0.7155, 0.5939, 0.0481], ["Mg", 0.1549, 0.4768, 0.0447], ["O", 0.8353, 0.6877, 0.9315], ["Mg", 0.5177, 0.0633, 0.9764], ["O", 0.8013, 0.4418, 0.0355], ["Mg", 0.1275, 0.4636, 0.7099], ["O", 0.9544, 0.8324, 0.3321], ["Mg", 0.3524, 0.2928, 0.9232], ["Hf", 0.2128, 0.6854, 0.898], ["Mg", 0.9457, 0.4169, 0.9333], ["O", 0.1977, 0.1811, 0.5241], ["Mg", 0.3435, 0.8377, 0.3686], ["O", 0.7351, 0.1941, 0.6981], ["O", 0.0107, 0.8226, 0.6446], ["Mg", 0.2932, 0.7038, 0.1681], ["O", 0.138, 0.3996, 0.5342], ["O", 0.9146, 0.6205, 0.1999], ["Mg", 0.6525, 0.8507, 0.6598], ["O", 0.3391, 0.7056, 0.4971], ["O", 0.1334, 0.8516, 0.9278], ["Mg", 0.7332, 0.6139, 0.8008], ["O", 0.1005, 0.5378, 0.8741], ["O", 0.9685, 0.299, 0.811], ["Mg", 0.5891, 0.8657, 0.1685], ["O", 0.0878, 0.6317, 0.489], ["O", 0.2965, 0.5111, 0.6209], ["O", 0.5522, 0.51, 0.1258], ["O", 0.5969, 0.6286, 0.9143], ["O", 0.7243, 0.9081, 0.2948], ["Hf", 0.804, 0.7308, 0.2998], ["Mg", 0.0585, 0.6586, 0.3031], ["O", 0.3543, 0.5626, 0.2728], ["Mg", 0.3375, 0.3941, 0.2264], ["Mg", 0.364, 0.0934, 0.201], ["Mg", 0.9809, 0.0072, 0.0603], ["O", 0.7764, 0.9242, 0.7742], ["Hf", 0.599, 0.0432, 0.3643], ["Hf", 0.8819, 0.0017, 0.3282], ["Mg", 0.1922, 0.2949, 0.3932], ["O", 0.547, 0.5677, 0.6426], ["O", 0.9108, 0.0364, 0.4901], ["O", 0.9277, 0.2824, 0.5358], ["O", 0.1432, 0.6464, 0.0717], ["Hf", 0.5325, 0.6166, 0.2697], ["O", 0.5748, 0.4934, 0.3931], ["O", 0.7305, 0.4354, 0.7962], ["Mg", 0.4033, 0.9633, 0.7591], ["Hf", 0.2529, 0.9896, 0.9852], ["O", 0.7622, 0.1366, 0.2874], ["O", 0.1979, 0.7539, 0.2958], ["O", 0.6396, 0.9837, 0.5342], ["O", 0.4126, 0.0509, 0.612], ["Hf", 0.4515, 0.5322, 0.9768], ["Hf", 0.2527, 0.544, 0.4444], ["O", 0.6283, 0.881, 0.9978], ["Hf", 0.3919, 0.6629, 0.6672], ["Mg", 0.1574, 0.7843, 0.5444], ["O", 0.2338, 0.0397, 0.8024], ["O", 0.4207, 0.0176, 0.3606], ["O", 0.1159, 0.4782, 0.3241], ["O", 0.5557, 0.062, 0.7973], ["Mg", 0.032, 0.1427, 0.5506], ["O", 0.0172, 0.0655, 0.7125], ["Mg", 0.5112, 0.3523, 0.4661], ["O", 0.2504, 0.2358, 0.2391], ["Mg", 0.976, 0.7004, 0.0505], ["Hf", 0.9795, 0.4554, 0.4622], ["O", 0.3448, 0.3771, 0.4166], ["Mg", 0.7265, 0.1015, 0.8468], ["Mg", 0.908, 0.441, 0.1782], ["O", 0.6449, 0.7059, 0.3975], ["O", 0.2018, 0.9244, 0.4494], ["Mg", 0.121, 0.9062, 0.7541], ["O", 0.5013, 0.3857, 0.8888], ["Hf", 0.6822, 0.5766, 0.5191], ["Hf", 0.1065, 0.1739, 0.8174], ["O", 0.4784, 0.2958, 0.6316], ["Hf", 0.8384, 0.3406, 0.6833], ["O", 0.3659, 0.6947, 0.0098], ["Mg", 0.1284, 0.9138, 0.2894], ["O", 0.724, 0.4025, 0.5487], ["O", 0.4521, 0.7794, 0.2414], ["O", 0.496, 0.8042, 0.7316], ["O", 0.1004, 0.118, 0.9886], ["Mg", 0.6703, 0.3577, 0.9531], ["O", 0.557, 0.0457, 0.172], ["O", 0.7538, 0.6981, 0.6448], ["Mg", 0.2958, 0.3156, 0.6103], ["O", 0.4036, 0.9222, 0.9334], ["O", 0.8559, 0.6108, 0.4397], ["O", 0.5998, 0.2033, 0.4417], ["O", 0.3593, 0.1413, 0.0147], ["Mg", 0.7162, 0.1187, 0.1156], ["O", 0.2276, 0.3031, 0.7839], ["O", 0.8287, 0.0441, 0.986], ["Hf", 0.7933, 0.8661, 0.9465], ["O", 0.8815, 0.381, 0.3331], ["O", 0.3497, 0.5842, 0.8277], ["Mg", 0.5609, 0.4129, 0.7262], ["O", 0.946, 0.4988, 0.647], ["O", 0.242, 0.9676, 0.1606], ["O", 0.239, 0.7683, 0.7241], ["Mg", 0.5057, 0.7846, 0.9133], ["O", 0.6475, 0.1926, 0.9787], ["Mg", 0.7759, 0.2718, 0.4178], ["Mg", 0.3015, 0.0533, 0.4884], ["O", 0.0146, 0.0645, 0.2235]]}, "run_times": ["r²SCAN and HSE06 on the channel's crystal in our DFT code (8 atoms): 40 s on 16 vCPUs (AMD EPYC).", "melt, quench and vibrations of the glass with PET-MAD, 6 runs (115 atoms): 2,476 to 5,601 s each on 4 vCPUs (AMD EPYC).", "r²SCAN relaxation of the glass in our DFT code, 6 runs (115 atoms): 113 to 581 s each on 16 vCPUs (AMD EPYC, Intel Xeon).", "levels of the glass in our DFT code, once with HSE06 and twice with dielectric-dependent PBE0, 6 runs (115 atoms): 352 to 670 s each on 16 vCPUs (AMD EPYC, Intel Xeon).", "melt and quench of the insulator on the channel with PET-MAD, 10 runs (242 atoms): 709 to 1,594 s each on 16 vCPUs (AMD EPYC, Intel Xeon).", "r²SCAN relaxation of the stack in our DFT code, 10 runs (242 atoms): 151 to 756 s each on 16 vCPUs (AMD EPYC, Intel Xeon)."]}